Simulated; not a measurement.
{"formula": "Ca6Al7O16F", "space_group": "I-42d", "property": "refractive index and optical absorption", "method": {"name": "r²SCAN by independent particles, moved to HSE06's gap, without excitons, local fields, phonons or spin–orbit coupling", "program": "dft", "known_error": "In our tests on 54 crystals with direct gaps over 1.2 eV, it missed the refractive index measured below the gap by 3% on average, while Abbe numbers were about a quarter too high, and absorption near the edge was often only half the measured."}, "notes": ["The remaining notes are on the crystal's structure and ground state.", "The gap in r²SCAN is typically 20 to 30% too narrow, by our tests."], "values": {"refractive_index_at_long_wavelengths": 1.6, "electronic_permittivity": 2.55, "refractive_index_at_589_nm": 1.61, "birefringence_at_long_wavelengths": 0.002, "birefringence_at_589_nm": 0.002, "abbe_number": 56, "onset_of_direct_absorption_at_1_per_μm_eV": 5.86, "onset_above_band_gap_eV": 0.41, "onset_of_direct_absorption_at_10_per_μm_eV": 6.6, "direct_absorption_at_589_nm_per_μm": 0, "efficiency_of_an_ideal_solar_cell_0.5_μm_thick_by_direct_absorption_percent": 0.0}, "measured": ["Measured on Ca12Al14O32F2 (cubic, I-43d): refractive index 1.601 (at 589 nm)."], "structure": {"cell": {"a": 12.034, "c": 11.802}, "sites": [["Ca", "8c", 0, 0, 0.3058], ["Ca", "8d", 0.1108, 0.25, 0.125], ["Ca", "8d", 0.637, 0.25, 0.125], ["Al", "4a", 0, 0, 0], ["Al", "8d", 0.3738, 0.25, 0.125], ["Al", "16e", 0.0179, 0.728, 0.393], ["O", "16e", 0.0353, 0.1905, 0.7226], ["O", "16e", 0.0606, 0.6006, 0.3357], ["O", "16e", 0.0687, 0.1892, 0.312], ["O", "16e", 0.1501, 0.7159, 0.8196], ["F", "4b", 0, 0, 0.5]], "relaxed_in": "r²SCAN", "starting_structure": "a calculated one from the Materials Project"}, "ground_state": {"method": "r²SCAN", "program": "dft", "energy_above_hull_meV_per_atom": 0, "magnetic_order": "none"}, "notes_on_the_results": {"notes": ["Every transition is moved up by 1.10 eV, which makes the least direct gap 5.45 eV, as in HSE06. That is also its band gap.", "The transition across r²SCAN's least direct gap, at Γ, is forbidden or nearly so: its Kane energy 2|p|²/m is under 0.01 eV. The first transition at that point whose mean Kane energy is 1 eV or more lies 0.40 eV higher.", "Direct absorption that is under 1 per μm, but can still matter in a thick piece, begins at the least direct gap of 5.45 eV.", "The polarisations' onsets lie close together: their spread, from where one reaches 1 per μm to where all do, is 0.02 eV.", "Up to 12 eV, the mean ε₂, smoothed by 0.1 eV, has peaks of 0.74 at 6.9 eV and 3.4 at 10.4 eV.", "The onsets share the error of HSE06's gap. In our tests on crystals other than halides to which it gave 4 to 6 eV, HSE06 missed 14 measured band gaps by 0.4 eV on average, nearly always too narrow, and 28 edges of absorption by as much, either way."]}, "run_times": {"this_property": ["HSE06 single point with band energies (60 atoms, 2×2×2 k-mesh, bands at 1 k-point): 24 s on 32 vCPUs (AMD EPYC).", "r²SCAN single point with independent-particle optics (60 atoms, 3×3×3 k-mesh, 425 bands, k·p interpolation between the k-points): 92 s on 16 vCPUs (AMD EPYC).", "r²SCAN single point with independent-particle optics (60 atoms, 3×3×3 k-mesh, 1 k-point for the optics, 163 empty bands): 37 s on 16 vCPUs (AMD EPYC).", "Together these used 47 vCPU-minutes."]}}